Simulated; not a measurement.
{"formula": "Li2SrNb2O7", "space_group": "Cmcm", "property": "relaxed structure and formation energy", "method": {"name": "r²SCAN", "program": "dft", "known_error": "On oxides and halides in our tests, it missed measured formation enthalpies by 0.07 eV per atom and volumes by 1% on average. Its competing phases and elements may have used one too. Put on one zero, their energies agreed within 0.13 meV per atom in nine of ten, but about one magnetic run in fifty ended in another state."}, "notes": ["A learned potential took the relaxation's first steps, and DFT finished it. No distortion of lower symmetry was looked for, except any that an order of spins or orbitals brings, so the crystal may be unstable against one.", "The hull is built from a list of measured and predicted phases of these elements, in the same method. Most of those were relaxed by a learned potential and then loosely by DFT, which in a few left the potential's cell as it was.", "In our tests the cohesive energies of 22 transition metals missed by 0.4 eV per atom on average, and a compound carries its elements' errors in proportion.", "A label such as O1 counts that element's sites, in the structure's order.", "The formation energy is relative to bcc Li, fcc Sr (ferromagnetic in r²SCAN, unlike the real metal; the moments lower that metal by about 8 meV per Sr atom), bcc Nb and O₂ molecules.", "The gap in r²SCAN is typically 20 to 30% too narrow, by our tests."], "caution": "Some of these results are doubtful; see the notes after them.", "values": {"formation_energy_eV_per_atom": -2.922, "energy_above_hull_meV_per_atom": 6, "cohesive_energy_eV_per_atom": 6.06, "band_gap_eV": 2.24, "gap_is_direct": true, "least_direct_gap_eV": 2.24, "density_g_per_cm3": 4.71, "volume_Å3_per_atom": 11.73, "magnetic_order": "none", "dimensions_of_bonding": 3, "is_polar": false, "nearest_neighbours_Å": {"Nb–O": 1.86, "Li–O": 2.01, "Sr–O": 2.52}, "neighbours": {"Li": "5 O (2 at 2.01, 2 at 2.14 and 1 at 2.18 Å) [LiO₅ trigonal bipyramid]", "Sr": "12 O at 2.52 to 3.08 Å [SrO₁₂ cuboctahedron]", "Nb": "6 O (1 at 1.86, 4 at 2.00 and 1 at 2.11 Å) [NbO₆ octahedron, uneven bonds, angles 85 to 97°]", "O1": "2 Nb at 2.11 Å (165° apart) and 4 Sr (1 at 2.52, 2 at 2.80 and 1 at 3.08 Å)", "O2": "2 Nb at 2.00 Å, 1 Li at 2.18 Å and 2 Sr at 2.87 Å", "O3": "2 Nb at 2.00 Å (158° apart) and 2 Sr at 2.64 Å", "O4": "1 Nb at 1.86 Å and 4 Li (2 at 2.01 and 2 at 2.14 Å)"}, "shortest_distances_of_other_pairs_Å": {"Li–Li": 2.79, "Li–Nb": 2.97, "Sr–Nb": 3.49, "Sr–Sr": 3.91, "Nb–Nb": 3.92}, "lowest_mixture_of_other_formulas": [{"formula": "Li3NbO4", "space_group": "I-43m", "share_of_atoms": 0.444, "formation_energy_eV_per_atom": -2.628, "structure_is_from": "the Materials Project"}, {"formula": "Sr2Nb2O7", "space_group": "Cmc2_1", "share_of_atoms": 0.306, "formation_energy_eV_per_atom": -3.201, "structure_is_from": "the Materials Project"}, {"formula": "SrNb2O6", "space_group": "P2_1/c", "share_of_atoms": 0.25, "formation_energy_eV_per_atom": -3.131, "structure_is_from": "the Materials Project"}], "energy_above_that_mixture_meV_per_atom": 6}, "measured": ["Measured at an unlisted temperature: a = 18.007 Å, b = 5.598 Å and c = 5.592 Å (Floros et al., Journal of Materials Chemistry 9, 3101, 1999; COD 7221039). The relaxed volume is 0.1% smaller. In the measured cell, the relaxed fractional coordinates put every atom within 0.05 Å of its measured place.", "Measured: volume 11.74 Å³/atom (diffraction)."], "structure": {"cell": {"a": 17.985, "b": 5.601, "c": 5.588}, "sites": [["Li", "8e", 0.2383, 0, 0], ["Sr", "4c", 0, 0.2445, 0.25], ["Nb", "8g", 0.1161, 0.7457, 0.25], ["O", "4c", 0, 0.7951, 0.25], ["O", "8e", 0.1168, 0, 0], ["O", "8e", 0.4046, 0, 0], ["O", "8g", 0.219, 0.7184, 0.25]], "relaxed_in": "r²SCAN", "before_relaxation": {"source": "a measured one from the Crystallography Open Database", "space_group": "Cmcm", "cell": {"a": 18.007, "b": 5.598, "c": 5.592}, "sites": [["Li", "8e", 0.2404, 0, 0], ["Sr", "4c", 0, 0.2486, 0.25], ["Nb", "8g", 0.115, 0.7497, 0.25], ["O", "4c", 0, 0.7875, 0.25], ["O", "8e", 0.1144, 0, 0], ["O", "8e", 0.4018, 0, 0], ["O", "8g", 0.2182, 0.7234, 0.25]]}}, "notes_on_the_results": {"notes": ["Through its 5 O, Li shares edges with 4 Li and 2 Nb, and corners with 4 Li (Li–O–Li 147°), 2 Sr and 2 Nb. Through its 12 O, Sr shares faces with 4 Sr and 8 Nb, and corners with 4 Li and 4 Sr. Through its 6 O, Nb shares faces with 4 Sr, edges with 2 Li, and corners with 2 Li and 5 Nb (Nb–O–Nb 158 to 179°).", "Another structure of this formula, one from the Materials Project in space group I4/mmm, lies 4 meV per atom above the crystal, which counts as a tie, and has nearly the same volume.", "The relaxed crystal is itself among the listed phases, one from the Materials Project, and the Materials Project or the COD lists a sample in its space group.", "No moments survive from a start with parallel spins.", "The band gap is direct, at the zone-boundary point k = (1, 0, 0). The conduction bands are as low at Γ, to within 0.01 eV. Here k is in the reciprocal axes of the conventional cell."]}, "run_times": {"relaxation_and_ground_state": ["The learned potential PET-MAD, first guess at the structure, which DFT may not use (24 atoms): 13 s on 4 vCPUs (AMD EPYC).", "r²SCAN single point (24 atoms, 36 k-points, spin-polarised): 17 s on 4 vCPUs (AMD EPYC).", "r²SCAN single point (24 atoms, 189 k-points): 11 s on 16 vCPUs (AMD EPYC).", "r²SCAN relaxation (24 atoms, 36 k-points, 5 steps): 9 s on 16 vCPUs (AMD EPYC).", "r²SCAN single point with band energies (24 atoms, 36 k-points, bands at 45 k-points): 9 s on 16 vCPUs (AMD EPYC).", "r²SCAN single point with band energies (24 atoms, 36 k-points, bands at 8 k-points): 11 s on 4 vCPUs (AMD EPYC).", "Together these used 10 vCPU-minutes."]}}